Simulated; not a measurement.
{"formula": "LaNi6Al6", "space_group": "Immm", "property": "optical response and colour of a metal", "method": {"name": "r²SCAN", "program": "dft", "known_error": "In our tests on 21 metals, its reflectance near 633 nm missed the measured one by 4 percentage points in the median, but by 19 to 28 in copper, TiN and AuAl₂, and in an earlier test by 38 in VN."}, "notes": ["The spectrum is that of independent particles, without local fields or spin–orbit coupling. The free electrons' damping isn't calculated, but taken as 0.1 eV. The transitions between bands are smeared by 0.1 eV, and their lifetimes, which would smooth peaks and dips, are left out.", "A reflectance is a flat surface's at normal incidence, and the colour is that of its mirror reflection in daylight. They and ε are means over polarisations. The film is free-standing and has that mean ε, and the sunlight is AM1.5G. The sphere is far smaller than the wavelength, and a value for a range is a mean over photon energy.", "r²SCAN misplaces the f levels of La, so the transitions from or to them are unreliable.", "The lowest plasmon is taken as the first energy at which ε₁ rises through zero with an ε₂ under 2, or under 5 if that zero is sharp. The strongest peak of energy loss can lie far higher. Over 8 eV ε₁ often grazes zero, so the plasmon can be many eV wide, and another zero could have counted. Its energy hasn't been tested against measurement."], "values": {"unscreened_plasma_energy_of_free_electrons_eV": 3.52, "least_unscreened_plasma_energy_over_polarisations_eV": 2.65, "polarisation_of_plasmon_and_onset": "along b", "lowest_plasmon_eV": 15.51, "interband_onset_eV": null, "reflectance_percent": {"450 nm": 48, "550 nm": 51, "633 nm": 57, "650 nm": 58}, "permittivity_at_633_nm": {"ε1": -4.4, "ε2": 17}, "interband_ε2": {"0.5 eV": 74, "0.75 eV": 54, "1 eV": 45, "1.25 eV": 32, "1.5 eV": 24, "2 eV": 16, "3 eV": 13, "5 eV": 10}, "plasmonic_quality_−ε1/ε2_at_633_nm": 0.26, "colour_CIELAB": {"L*": 77, "a*": 4, "b*": 4, "C*": 6}, "sunlight_absorbed_by_an_opaque_piece_percent": 39, "daylight_through_a_10_nm_film_percent": 30, "width_of_hyperbolic_range_eV": 0.0, "absorption_of_a_small_sphere_in_water_um2_per_um3": {"400 to 700 nm": 17, "700 to 1350 nm": 4.5}, "mean_interband_ε2_from_800_to_2500_nm": 43}, "structure": {"cell": {"a": 4.922, "b": 8.41, "c": 8.685}, "sites": [["La", "2a", 0, 0, 0], ["Ni", "4h", 0, 0.2618, 0.5], ["Ni", "8k", 0.25, 0.25, 0.25], ["Al", "4g", 0, 0.3443, 0], ["Al", "4i", 0, 0, 0.3506], ["Al", "4j", 0.5, 0, 0.2051]], "relaxed_in": "r²SCAN", "starting_structure": "a guess, made by putting other elements into a known structure and scaling its cell"}, "ground_state": {"method": "r²SCAN", "program": "dft", "energy_above_hull_meV_per_atom": 121, "magnetic_order": "none"}, "notes_on_the_results": {"notes": ["The free electrons' plasma energy is 3.52 eV (2.7 along a, 4.8 along b and 2.7 along c). The plasmon is given for light polarised along b, where the crystal conducts best. With the transitions between bands, the lowest plasmon lies at 15.51 eV, where that polarisation's ε₁ rises through zero and ε₂, with the free electrons' part, is 0.75.", "For light polarised along b, the ε₂ of the transitions between bands is already over 1 at 0.3 eV, the lowest energy that is looked at, so no onset is given. A clear window, in which it stays under 1 just above the plasmon, is looked for only where the plasmon lies under 5 eV.", "At 633 nm, depending on the polarisation, it reflects 55% along a, 61% along b and 54% along c, a contrast of 7 points.", "The absorption of a small sphere of it in water has no strong, clear peak between 0.5 and 5 eV, but rises to 52 μm² per μm³ by 5 eV. The sphere's plasmon needs ε₁ near −3.5 and a small ε₂.", "From 2.17 eV to 4.51 eV, ε₁ is negative for one polarisation and positive for another, and that is the widest of several such stretches. But to count as hyperbolic it has to be larger in size than ε₂ in both, and no such range is 0.05 eV wide. Within that stretch it comes nearest at 2.79 eV, where ε is 3.0 + 14i along a, −3.9 + 17i along b and 0.60 + 14i along c."]}, "run_times": {"this_property": ["r²SCAN single point with independent-particle optics (13 atoms, 375 k-points, 168 bands, k·p interpolation between the k-points): 2.9 min on 4 vCPUs (AMD EPYC)."]}}